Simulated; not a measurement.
{"formula": "La2IrCuSn4", "space_group": "Amm2", "property": "orbital make-up of the electronic states", "method": {"name": "r²SCAN, with Löwdin's projections of the states", "program": "our DFT code", "known_error": "In our tests on 61 crystals, our DFT code and VASP agreed within 0.05 eV on a centre and 1 point on a share nine times in ten, but another choice of orbitals often changes a share by 10 to 60% of itself, and typically moves a centre by 0.1 eV, or by 0.3 for an early metal's d and 0.7 for a metal's p."}, "notes": ["Our DFT code projects the states on free atoms' orbitals, made orthogonal by Löwdin's method, and our own script averages over energy, so counts and shares are approximate.", "A shell's centre is the mean energy of the middle 80% of its filled states, over all its element's atoms, and its marks are the means around their 10% and 90% points. Its count includes its share of the bonds, so a formally empty shell has one too.", "Energies are from the Fermi level, and states are counted down to −12 eV, or −17 for La 5d, Sn 5s and Sn 5p. A shell may have gaps between its marks, so its centre is a mean and needn't be a level. Weight in a distant band can pull a mark far out, and the centre too.", "Densities of states are of both spins, and are converged to about 5%, except beside narrow peaks and in dips. Those at the Fermi level are averaged over about 0.1 eV, so beside a steep edge they take in its tail.", "The rest of the states lies in shells that aren't named, such as most elements' outer s, or in no orbital, as between the atoms. Most metals' empty p shells aren't projected on, so their neighbours' counts and shares take in part of that weight.", "The d shell of La is wide enough to take in part of the neighbours' states, so its weight in the filled states and at the Fermi level can be too high.", "The f shell of La is empty in the free atom, so its count is mixed in from other states, and its weight in the filled states and at the Fermi level depends much on the projection.", "These states are calculated without spin–orbit coupling, which would split Ir 5d and Sn 5p."], "structure": {"cell": {"a": 4.657, "b": 4.545, "c": 18.753}, "sites": [["La", "2a", 0, 0, 0], ["La", "2b", 0.5, 0, 0.2237], ["Ir", "2a", 0, 0, 0.7963], ["Cu", "2b", 0.5, 0, 0.4398], ["Sn", "2a", 0, 0, 0.3678], ["Sn", "2a", 0, 0, 0.6594], ["Sn", "2b", 0.5, 0, 0.5732], ["Sn", "2b", 0.5, 0, 0.8648]], "relaxed_in": "r²SCAN", "starting_structure": "a calculated one from the Open Quantum Materials Database"}, "values": {"filled_shells": {"La 5d": {"electrons_per_atom": 2.1, "centre_eV": -2.24, "lower_mark_eV": -7.0, "upper_mark_eV": -0.4}, "La 4f": {"electrons_per_atom": 0.2, "centre_eV": -1.49, "lower_mark_eV": -4.6, "upper_mark_eV": -0.2}, "Ir 5d": {"electrons_per_atom": 8.2, "centre_eV": -2.62, "lower_mark_eV": -4.5, "upper_mark_eV": -1.0}, "Cu 3d": {"electrons_per_atom": 9.7, "centre_eV": -3.43, "lower_mark_eV": -4.0, "upper_mark_eV": -2.6}, "Sn 5s": {"electrons_per_atom": 1.4, "centre_eV": -7.78, "lower_mark_eV": -9.7, "upper_mark_eV": -3.3}, "Sn 5p": {"electrons_per_atom": 2.8, "centre_eV": -2.96, "lower_mark_eV": -6.5, "upper_mark_eV": -0.8}}, "states_at_the_fermi_level_per_eV_per_atom": 0.37, "mean_states_per_eV_per_atom_in_ranges_from_the_fermi_level": {"−1.5 to 0 eV": 0.61, "−0.3 to 0 eV": 0.42, "0 to 0.3 eV": 0.32, "0 to 1.5 eV": 0.46}, "shares_at_the_fermi_level_percent": {"Sn 5p": 35, "La 5d": 30, "Ir 5d": 12, "La 4f": 7, "Sn 5s": 6, "Cu 3d": 4, "the rest": 6}, "states_at_the_fermi_level_per_eV_per_atom_of_its_element": {"La 5d": 0.45, "La 4f": 0.097, "Ir 5d": 0.36, "Cu 3d": 0.11, "Sn 5s": 0.045, "Sn 5p": 0.26}}, "ground_state": {"method": "r²SCAN", "program": "our DFT code", "energy_above_hull_meV_per_atom": 9, "magnetic_order": "none"}, "notes_on_the_results": {"notes": ["Within 1.5 eV of the Fermi level the density of states, per eV and atom and averaged over about 0.1 eV, is highest (1.12) at the upper end of that range. Within 1.5 eV of the Fermi level it is lowest (0.30) at +0.30 eV."]}, "run_times": {"this_property": ["Our DFT code, r²SCAN single point with density of states (8 atoms, 8×8×8 k-mesh, 3,150-point k-mesh for the density of states): 1.9 min on 16 vCPUs (AMD EPYC)."]}}